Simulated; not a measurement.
{"material": "ZrO2 with Si on 6.25% of the cation sites, with the dopants filling adjacent cation planes in turn, normal to the polar phase's b axis, stress-free", "wanted": "its permittivity, stiffness and piezoelectric constants", "series": ["ZrO2 with 2 Si on cation sites, in a cell of 32 formula units, stress-free: the dopants' arrangement changes", "ZrO2 with 2 X on cation sites, in a cell of 32 formula units, with the dopants filling adjacent cation planes in turn, normal to the polar phase's b axis, stress-free: the element X changes", "ZrO2 with n Si on cation sites, in a cell of 32 formula units, with the dopants filling adjacent cation planes in turn, normal to the polar phase's b axis, stress-free: the number n changes"], "method": "Plane-wave PAW DFT in our DFT code, at 0 K, in a neutral periodic cell of 32 formula units, Zr30Si2O64, with a smooth cutoff centred at 570 eV (510 in HSE06). Structures were searched with the learned potential PET-MAD, and relaxed on the forces of r²SCAN+rVV10. The search for the tetragonal phase leans against forms in which Hf and Zr lose their eighth bond, so such a form can lie lower. The cell's edges are relaxed and its angles held, but for the monoclinic one. Values in r²SCAN, PBEsol, LDA and HSE06 are each relaxed again in that functional, on its own lattice. Gaps are between the last filled and the first empty level on four k-points that include Γ, after a search for lower electronic states. Optical permittivities and Born charges are by perturbation theory, on k-points that our DFT code refines. The ions' harmonic response, the stiffness and the Berry phases are by finite differences on the k-point (¼, ¼, ¼), and in HSE06 on those four points.", "definitions": "Permittivities are relative and at fixed strain, stiffnesses are at fixed field, and piezoelectric constants are the proper ones. All are those of one domain, with no part from moving walls, hopping defects or a change of phase. Axes 1, 2 and 3 are x, y and z, which lie along or near each cell's a, b and c. In the polar phase a is the long axis, and c points along the polarisation as counted from the fluorite structure. The tetragonal phase has a cell like the fluorite's, and its fourfold axis is that of its largest shift, which is usually a. d33f is along c, with the plane across it clamped. A mean is a third of the trace. The effective polar frequency is that at which one vibration with all the Born charges' strength would give the ions' part of the permittivity. The shifts are means along axis 3, for a field or a strain along it, and linearity is tested only there. Coordinations are Hoppe's effective ones.", "known_errors": ["Mean errors of r²SCAN+rVV10 against measurements at room temperature, with marks that were set beforehand: monoclinic and polar fluorites' static permittivity, 17% on 4 values (mark 25%); bulk yttria-stabilised zirconia's static permittivity, 21% on 4 values (mark 20%) and 44% on 1 change with doping, which misses; doped tetragonal and cubic films' static permittivity, 41% on 6 values (mark 25%), which misses; yttria-stabilised zirconia's optical permittivity, 9% on 1 value (mark 10%).", "For HfO2 and its alloys alone, the sizes were off by these amounts: static permittivity −31 to +145% (8 values).", "For ZrO2 and its alloys alone, the sizes were off by these amounts: static permittivity −11 to +27% (6 values); optical permittivity +9% (1 value).", "Laboratories differ by up to about half on these permittivities. Stiffnesses, piezoelectric constants, strained films and uncompensated vacancies weren't checked against measurements.", "Against denser k-meshes, in one or two doped cells, the semilocal permittivities, stiffnesses and e33 moved by 0.2% at most, and the shears' e by under 2%, but the one k-point splits tetragonal HfO2's two equal principal values by up to 6%.", "In 16 polar cells VASP, along our DFT code's patterns of shifts, differed on average by 2.9% in the ions' part of ε33, 3.7% in e33 and 0.6% in C33.", "In 3 doped hafnias, the standard deviation between two or three quasi-random arrangements was 0 to 2% in the monoclinic phase's mean static permittivity, 1 to 5% in the polar one's, 18 to 39% in the tetragonal one's and 7 to 43% in e33.", "In 5 doped zirconias, the standard deviation between two or three quasi-random arrangements was 0 to 1% in the monoclinic phase's mean static permittivity, 1 to 10% in the polar one's, 2 to 7% in the tetragonal one's and 3 to 32% in e33."], "doubts": ["Some of these results are doubtful; see the notes after them."], "phases": {"polar orthorhombic (Pca2₁)": {"mean_static_permittivity": {"r²SCAN+rVV10": 28.0, "r²SCAN": 29.7, "PBEsol": 28.9, "LDA": 27.7, "HSE06": 28.3}, "static_permittivity_11_22_33": {"r²SCAN+rVV10": [20.7, 28.5, 34.9], "r²SCAN": [21.3, 31.0, 36.7], "PBEsol": [22.0, 29.7, 35.0], "LDA": [20.9, 27.8, 34.3], "HSE06": [20.6, 29.3, 35.1]}, "mean_optical_permittivity": {"r²SCAN+rVV10": 4.95, "r²SCAN": 4.92, "PBEsol": 5.4, "LDA": 5.39, "HSE06": 4.59}, "e33_C_per_m2": {"r²SCAN+rVV10": -2.17, "r²SCAN": -1.97, "PBEsol": -2.09, "LDA": -2.51, "HSE06": -1.93}, "e31_C_per_m2": {"r²SCAN+rVV10": -1.63, "r²SCAN": -1.67, "PBEsol": -1.67, "LDA": -1.41, "HSE06": -1.84}, "e32_C_per_m2": {"r²SCAN+rVV10": -1.71, "r²SCAN": -1.43, "PBEsol": -1.77, "LDA": -1.95, "HSE06": -1.43}, "e15_C_per_m2": {"r²SCAN+rVV10": -0.24, "r²SCAN": -0.31, "PBEsol": -0.23, "LDA": -0.14, "HSE06": -0.34}, "e24_C_per_m2": {"r²SCAN+rVV10": 1.03, "r²SCAN": 1.32, "PBEsol": 0.93, "LDA": 0.95, "HSE06": 1.1}, "d33_pm_per_V": {"r²SCAN+rVV10": -4.7, "r²SCAN": -4.3, "PBEsol": -4.5, "LDA": -5.8, "HSE06": -4.2}, "d31_pm_per_V": {"r²SCAN+rVV10": -3.1, "r²SCAN": -4.4, "PBEsol": -3.2, "LDA": -1.1, "HSE06": -5.7}, "d32_pm_per_V": {"r²SCAN": -1.1, "PBEsol": -2.3, "LDA": -2.9, "HSE06": -0.9}, "d15_pm_per_V": {"r²SCAN+rVV10": -4.2, "r²SCAN": -6.5, "PBEsol": -4.2, "LDA": -2.4, "HSE06": -7.6}, "d24_pm_per_V": {"r²SCAN+rVV10": 13.9, "r²SCAN": 21.9, "PBEsol": 12.7, "LDA": 12.2, "HSE06": 16.5}, "d33f_pm_per_V": {"r²SCAN+rVV10": -6.2, "r²SCAN": -5.81, "PBEsol": -6.14, "LDA": -7.07, "HSE06": -5.77}, "C11_C22_C33_GPa": {"r²SCAN+rVV10": [316, 372, 368], "r²SCAN": [287, 357, 367], "PBEsol": [309, 359, 354], "LDA": [343, 376, 365], "HSE06": [278, 369, 375]}, "C23_C13_C12_GPa": {"r²SCAN+rVV10": [134, 104, 132], "r²SCAN": [131, 93, 114], "PBEsol": [130, 103, 132], "LDA": [135, 119, 148], "HSE06": [132, 85, 111]}, "C44_C55_C66_GPa": {"r²SCAN+rVV10": [75, 61, 99], "r²SCAN": [66, 53, 89], "PBEsol": [73, 58, 96], "LDA": [77, 66, 104], "HSE06": [71, 50, 90]}, "Hill_bulk_and_shear_moduli_GPa": {"r²SCAN+rVV10": [197, 90], "r²SCAN": [183, 82], "PBEsol": [193, 86], "LDA": [208, 92], "HSE06": [181, 84]}, "gap_eV": {"r²SCAN+rVV10": 4.29, "r²SCAN": 4.31, "PBEsol": 3.77, "LDA": 3.78, "HSE06": 5.48}, "lattice_constants_A": {"r²SCAN+rVV10": [5.281, 5.038, 5.076], "r²SCAN": [5.301, 5.048, 5.09], "PBEsol": [5.266, 5.027, 5.064], "LDA": [5.216, 4.994, 5.026], "HSE06": [5.287, 5.031, 5.076]}, "what_explains_them_in_r²SCAN+rVV10": {"volume_per_cation_site_A3": 33.76, "density_g_per_cm3": 5.866, "by_element": {"Si": {"coordination": 4.7, "bond_A": 1.743, "bader_charge_e": 3.29, "mean_born_charge_e": 4.21, "shift_against_O_pm_per_MV_per_cm": 0.42, "shift_against_O_pm_per_percent_of_strain": -0.39}, "Zr": {"coordination": 6.5, "bond_A": 2.135, "bader_charge_e": 2.69, "mean_born_charge_e": 5.36, "shift_against_O_pm_per_MV_per_cm": 1.36}, "O": {"coordination": 3.1, "bond_A": 2.085, "bader_charge_e": -1.36, "mean_born_charge_e": -2.64}}, "largest_shear_stress_that_the_held_shape_leaves_GPa": 2.3, "anions'_mean_polar_shift_A": 0.218, "effective_polar_frequency_per_cm": 286, "ions'_part_of_the_permittivity_33": {"linear": 29.9, "between fields of ±1 MV/cm": 30.6}, "with_the_ions_clamped": {"e33_C_per_m2": 0.56, "C33_GPa": 434}, "ions'_part_of_e33_C_per_m2": {"linear": -2.73, "between strains of ±0.5%": -2.73}}}, "tetragonal (P4₂/nmc)": {"mean_static_permittivity": {"r²SCAN+rVV10": 35.5, "r²SCAN": 40.1, "PBEsol": 37.0, "LDA": 31.6, "HSE06": 38.0}, "static_permittivity's_principal_values": {"r²SCAN+rVV10": [22.2, 38.5, 45.7], "r²SCAN": [21.8, 44.1, 54.3], "PBEsol": [24.7, 39.1, 47.4], "LDA": [28.3, 28.3, 38.3], "HSE06": [22.5, 40.9, 50.6]}, "mean_optical_permittivity": {"r²SCAN+rVV10": 5.02, "r²SCAN": 4.99, "PBEsol": 5.48, "LDA": 5.47, "HSE06": 4.66}, "Hill_bulk_and_shear_moduli_GPa": {"r²SCAN+rVV10": [203, 70]}, "gap_eV": {"r²SCAN+rVV10": 4.62, "r²SCAN": 4.61, "PBEsol": 4.07, "LDA": 4.12, "HSE06": 5.81}, "lattice_constants_A": {"r²SCAN+rVV10": [5.155, 5.069, 5.069], "r²SCAN": [5.184, 5.075, 5.079], "PBEsol": [5.129, 5.062, 5.057], "LDA": [5.046, 5.046, 5.021], "HSE06": [5.157, 5.06, 5.062]}, "share_of_Hf_and_Zr_with_eight_bonds_of_those_that_vacancies_allow": {"r²SCAN+rVV10": 1.0, "r²SCAN": 1.0, "PBEsol": 1.0, "LDA": 1.0, "HSE06": 1.0}, "what_explains_them_in_r²SCAN+rVV10": {"volume_per_cation_site_A3": 33.12, "density_g_per_cm3": 5.981, "by_element": {"Si": {"coordination": 4.0, "bond_A": 1.666, "bader_charge_e": 3.31, "mean_born_charge_e": 3.73, "shift_against_O_pm_per_MV_per_cm": -0.35}, "Zr": {"coordination": 6.7, "bond_A": 2.153, "bader_charge_e": 2.7, "mean_born_charge_e": 5.43, "shift_against_O_pm_per_MV_per_cm": 1.68}, "O": {"coordination": 3.1, "bond_A": 2.087, "bader_charge_e": -1.37, "mean_born_charge_e": -2.66}}, "anions'_mean_tetragonal_shift_along_a_b_c_A": [0.26, 0.13, 0.08], "effective_polar_frequency_per_cm": 249, "ions'_part_of_the_permittivity_33": {"linear": 40.6, "between fields of ±1 MV/cm": 40.6}}}, "monoclinic (P2₁/c)": {"mean_static_permittivity": {"r²SCAN+rVV10": 19.0, "r²SCAN": 19.3, "PBEsol": 19.6, "LDA": 18.6, "HSE06": 18.6}, "static_permittivity's_principal_values": {"r²SCAN+rVV10": [16.0, 19.4, 21.6], "r²SCAN": [16.2, 19.7, 21.9], "PBEsol": [16.6, 20.0, 22.3], "LDA": [15.9, 19.0, 21.1], "HSE06": [15.9, 18.9, 21.0]}, "mean_optical_permittivity": {"r²SCAN+rVV10": 4.77, "r²SCAN": 4.75, "PBEsol": 5.19, "LDA": 5.18, "HSE06": 4.44}, "Hill_bulk_and_shear_moduli_GPa": {"r²SCAN+rVV10": [199, 87]}, "gap_eV": {"r²SCAN+rVV10": 4.36, "r²SCAN": 4.33, "PBEsol": 3.71, "LDA": 3.69, "HSE06": 5.47}, "lattice_constants_A": {"r²SCAN+rVV10": [5.36, 5.118, 5.135], "r²SCAN": [5.373, 5.131, 5.15], "PBEsol": [5.337, 5.109, 5.145], "LDA": [5.29, 5.071, 5.108], "HSE06": [5.353, 5.122, 5.138]}, "what_explains_them_in_r²SCAN+rVV10": {"angles_deg": [90.0, 90.0, 99.0], "volume_per_cation_site_A3": 34.78, "density_g_per_cm3": 5.694, "by_element": {"Si": {"coordination": 4.9, "bond_A": 1.769, "bader_charge_e": 3.29, "mean_born_charge_e": 4.27, "shift_against_O_pm_per_MV_per_cm": 0.31}, "Zr": {"coordination": 6.4, "bond_A": 2.128, "bader_charge_e": 2.68, "mean_born_charge_e": 5.26, "shift_against_O_pm_per_MV_per_cm": 0.58}, "O": {"coordination": 3.1, "bond_A": 2.083, "bader_charge_e": -1.36, "mean_born_charge_e": -2.6}}, "largest_shear_stress_that_the_held_shape_leaves_GPa": 1.6, "effective_polar_frequency_per_cm": 356, "ions'_part_of_the_permittivity_33": {"linear": 14.6, "between fields of ±1 MV/cm": 14.6}}}}, "changes": {"from": "ZrO2 with Si on 6.25% of the cation sites, stress-free", "the polar phase's mean static permittivity": {"r²SCAN+rVV10": 1.2, "PBEsol": 1.0, "LDA": 1.3, "methods_agree_on_the_sign": "yes", "note": "In at least one method the other case's polar cell is far from its pure phase."}, "the polar phase's e33, in C/m²": {"r²SCAN+rVV10": -0.54, "PBEsol": -0.51, "LDA": -0.86, "HSE06": -0.2, "methods_agree_on_the_sign": "yes", "note": "In at least one method the other case's polar cell is far from its pure phase."}, "the polar phase's d33 with its plane clamped, in pm/V": {"r²SCAN+rVV10": -1.64, "PBEsol": -1.61, "LDA": -2.68, "methods_agree_on_the_sign": "no", "note": "In at least one method the other case's polar cell is far from its pure phase."}, "the tetragonal phase's mean static permittivity": {"r²SCAN+rVV10": -6.0, "LDA": -2.5, "methods_agree_on_the_sign": "yes", "note": "In at least one method the other case's tetragonal cell is far from its pure phase."}, "the monoclinic phase's mean static permittivity": {"r²SCAN+rVV10": 0.3, "r²SCAN": 0.2, "PBEsol": 0.1, "LDA": 0.1, "HSE06": 0.2, "methods_agree_on_the_sign": "too close to tell"}}, "r²SCAN+rVV10_structure_of_the_polar_phase": {"cell_A": [[10.563, 0.0, 0.0], [0.0, 10.075, 0.0], [0.0, 0.0, 10.152]], "fractional_positions": {"Si": "0.9689 0.0049 0.9926; 0.9829 0.0344 0.4762", "Zr": "0.0108 0.7673 0.7689; 0.0104 0.7664 0.2623; 0.9881 0.4963 0.0010; 0.9884 0.4923 0.5012; 0.0135 0.2507 0.7510; 0.0164 0.2561 0.2428; 0.7684 0.9812 0.7462; 0.7698 0.9884 0.2384; 0.7348 0.7443 0.9905; 0.7372 0.7556 0.5015; 0.7654 0.4865 0.7459; 0.7680 0.4890 0.2549; 0.7373 0.2571 0.9954; 0.7382 0.2513 0.4966; 0.4938 0.9868 0.9981; 0.4866 0.9848 0.5007; 0.5092 0.7520 0.7497; 0.5162 0.7503 0.2506; 0.4811 0.4868 0.0015; 0.4844 0.4905 0.5016; 0.5173 0.2554 0.7461; 0.5193 0.2589 0.2483; 0.2711 0.9939 0.7558; 0.2783 0.9998 0.2484; 0.2310 0.7616 0.0161; 0.2255 0.7609 0.5168; 0.2569 0.4947 0.7530; 0.2586 0.4965 0.2549; 0.2333 0.2505 0.9967; 0.2387 0.2542 0.4978", "O": "0.8597 0.8683 0.8891; 0.8721 0.8298 0.6405; 0.8467 0.8454 0.3566; 0.9252 0.8921 0.1219; 0.9186 0.5997 0.8383; 0.8154 0.5789 0.5696; 0.9290 0.5910 0.3314; 0.8231 0.5983 0.0863; 0.8650 0.3545 0.8697; 0.8874 0.3453 0.6211; 0.8679 0.3496 0.3709; 0.8882 0.3561 0.1193; 0.9399 0.0841 0.8359; 0.8435 0.0679 0.5569; 0.9380 0.0915 0.3302; 0.8278 0.0893 0.0578; 0.6126 0.8860 0.8686; 0.6341 0.8921 0.6214; 0.6082 0.8877 0.3705; 0.6504 0.8823 0.1184; 0.6753 0.6488 0.8221; 0.5681 0.6548 0.5759; 0.6742 0.6455 0.3283; 0.5680 0.6519 0.0722; 0.6118 0.3874 0.8741; 0.6371 0.3872 0.6230; 0.6163 0.3856 0.3778; 0.6382 0.3912 0.1239; 0.6902 0.1557 0.8136; 0.5789 0.1507 0.5711; 0.6909 0.1549 0.3178; 0.5768 0.1511 0.0747; 0.3587 0.8551 0.8807; 0.3876 0.8570 0.6285; 0.3527 0.8606 0.3822; 0.4007 0.8610 0.1274; 0.4252 0.5894 0.8278; 0.3187 0.5957 0.5832; 0.4251 0.5919 0.3289; 0.3196 0.5944 0.0845; 0.3584 0.3556 0.8749; 0.3877 0.3562 0.6243; 0.3625 0.3586 0.3747; 0.3860 0.3531 0.1254; 0.4398 0.0906 0.8252; 0.3228 0.0920 0.5775; 0.4394 0.0961 0.3279; 0.3240 0.0891 0.0685; 0.0917 0.9024 0.9229; 0.1466 0.8746 0.6664; 0.0720 0.9048 0.4290; 0.1627 0.8646 0.1750; 0.1712 0.6524 0.8479; 0.0691 0.6444 0.5999; 0.1709 0.6562 0.3485; 0.0709 0.6482 0.0954; 0.1081 0.3887 0.8729; 0.1375 0.3796 0.6239; 0.1129 0.3894 0.3717; 0.1373 0.3809 0.1222; 0.1841 0.1599 0.8165; 0.0689 0.1409 0.5606; 0.1842 0.1586 0.3175; 0.0625 0.1294 0.0650"}}, "notes_on_the_results": {"doubts": ["In r²SCAN+rVV10 and r²SCAN the monoclinic cell lies 25 to 26% of the way from the pure phase to the tetragonal phase, so its permittivity can be far from an undistorted one's."]}, "run_times": ["one phase's search with PET-MAD, and its r²SCAN+rVV10 relaxations in our DFT code, 6 runs (96 atoms): 117 to 380 s each on 8 vCPUs (AMD EPYC, Intel Xeon).", "r²SCAN+rVV10 relaxations and responses to fields and strains, for 3 phases, in our DFT code (96 atoms): 2,969 s on 16 vCPUs (Intel Xeon).", "the phases relaxed again in r²SCAN, in our DFT code, with steps from PET-MAD (96 atoms): 110 s on 8 vCPUs (AMD EPYC).", "r²SCAN relaxations and responses to fields and strains, for 3 phases, in our DFT code (96 atoms): 1,019 s on 16 vCPUs (AMD EPYC).", "the phases relaxed again in PBEsol, in our DFT code, with steps from PET-MAD (96 atoms): 107 s on 8 vCPUs (AMD EPYC).", "PBEsol relaxations and responses to fields and strains, for 3 phases, in our DFT code (96 atoms): 1,001 s on 16 vCPUs (AMD EPYC).", "the phases relaxed again in LDA, in our DFT code, with steps from PET-MAD (96 atoms): 260 s on 8 vCPUs (Intel Xeon).", "LDA relaxations and responses to fields and strains, for 3 phases, in our DFT code (96 atoms): 992 s on 16 vCPUs (AMD EPYC).", "HSE06 relaxations and responses to fields and strains, for 3 phases, in our DFT code (96 atoms): 328 s on one H100."]}